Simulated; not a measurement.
{"formula": "RaPr2PdO5", "space_group": "P4/mbm", "property": "band gap", "method": {"name": "HSE06, without phonons or spin–orbit coupling, but for the values that name the coupling", "program": "our DFT code", "known_error": "We have no test on such crystals, and in our tests on nine compounds of Pd, Pt or Ir without moments, none an oxide, fluoride or chloride, HSE06 missed the measured gap by 0.3 eV on average, either way."}, "notes": ["If this gap lies between the filled and the empty d levels of Pd, excitations within that shell can absorb light far below it.", "HSE06's band edges were sought on its k-mesh, at points where the ground state's bands lie at or near their edges, and where its own levels pointed to a narrower gap. So a place that symmetry doesn't fix is usually taken from those bands, and is only rough.", "Real 4f levels can lie within the gap, and absorb light below it.", "Coordinates of k are in the reciprocal axes of the conventional cell.", "The remaining notes are on the crystal's structure and ground state.", "Nearly all the compounds of Ra from which the hull is built are copies of like elements' compounds, so a missing competing phase is likelier than usual.", "Pr is calculated as trivalent, with its 4f electrons held in the core, so their moment and levels are left out. Its PAW file is pslibrary's, regenerated with an added f projector that was set by agreement with VASP.", "Pr's filled 4f level can really lie above the anions' bands, and narrow the gap greatly. Pr₂O₃'s measured optical gap is 3.9 eV (quoted by Boust et al., arXiv:2110.00400), while in our test HSE06 gave 5.3 with Pr's 4f shell frozen.", "The ground state's values with spin–orbit coupling are our DFT code's without it, plus the changes that VASP finds in r²SCAN, since our DFT code can't add it with our PAW files that hold 4f electrons in the core."], "values": {"band_gap_eV": 4.03, "gap_type": "indirect", "valence_top_at": "Z", "conduction_bottom_at": "near k = (0.29, 0.25, 0.5)", "least_direct_gap_eV": 4.12, "least_direct_gap_at": "near k = (0.33, 0, 0.5)", "band_gap_with_spin_orbit_eV": 3.99, "least_direct_gap_with_spin_orbit_eV": 4.09}, "structure": {"cell": {"a": 6.86, "c": 5.977}, "sites": [["Ra", "2a", 0, 0, 0], ["Pr", "4h", 0.1729, 0.6729, 0.5], ["Pd", "2d", 0, 0.5, 0], ["O", "2b", 0, 0, 0.5], ["O", "8k", 0.3616, 0.8616, 0.2505]], "relaxed_in": "r²SCAN", "starting_structure": "a guess, made by putting other elements into another crystal's structure, with its cell estimated from like compounds, by learned potentials and a fit to DFT's volumes"}, "ground_state": {"method": "r²SCAN", "program": "our DFT code", "energy_above_hull_meV_per_atom": 0, "band_gap_eV": 2.64, "band_gap_with_spin_orbit_eV": 2.6, "magnetic_order_without_4f_moments": "none"}, "notes_on_the_results": {"notes": ["The gap with spin–orbit coupling is HSE06's, less the 0.04 eV that the coupling takes from the gap in VASP's r²SCAN on this structure. That is only an estimate. The least direct gap with it is estimated in the same way. The coupling can't be added in our DFT code, since our PAW files with 4f electrons in the core are only scalar-relativistic."]}, "run_times": {"this_property": ["Our DFT code, HSE06 single point with band energies (18 atoms, 36 k-points, bands at 5 k-points): 4.8 min on 32 vCPUs (Intel Xeon)."]}}